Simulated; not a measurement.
{"formula": "HfAuAl", "space_group": "P-62m", "property": "Mössbauer parameters", "of": {"nucleus": "197Au"}, "method": {"name": "r²SCAN", "program": "dft", "known_error": "Those of linear gold(I) were 11 to 38% too small, and those of square-planar gold(III) up to 1.9 mm/s off, most of all where the measured one is near zero."}, "notes": ["Spin–orbit coupling is left out, which can move the gradients at and beside Hf and Au. In our tests it moved some heavy elements' by next to nothing, and Bi's in Bi₂Se₃ by over half.", "The line was fitted to shifts from −1.47 to +2.45 mm/s, so one outside that range may be further off."], "values": {"sites": {"Au1": {"isomer_shift_mm_per_s": null, "quadrupole_splitting_mm_per_s": -0.27, "Vzz_1e21_V_per_m2": -2.52, "asymmetry": 0, "Vzz_axis": "along c"}, "Au2": {"isomer_shift_mm_per_s": null, "quadrupole_splitting_mm_per_s": -2.17, "Vzz_1e21_V_per_m2": -20.5, "asymmetry": 0, "Vzz_axis": "along c"}}}, "structure": {"cell": {"a": 6.779, "c": 4.106}, "sites": [["Hf", "3f", 0.419, 0, 0], ["Au", "1a", 0, 0, 0], ["Au", "2d", "1/3", "2/3", 0.5], ["Al", "3g", 0.7505, 0, 0.5]], "relaxed_in": "r²SCAN", "starting_structure": "a calculated one from the Alexandria database"}, "ground_state": {"method": "r²SCAN", "program": "dft", "energy_above_hull_meV_per_atom": 0, "magnetic_order": "none"}, "notes_on_the_results": {"notes": ["The parameters are for atoms at rest. Velocities are for the γ ray of 77.3 keV. The splitting has the sign of eQVzz, for the ground level's tabulated quadrupole moment Q of +547 mb (Stone, IAEA, INDC(NDS)-0833, 2021). A site's number counts its element's sites in the structure's order.", "At Au1 the isomer shift comes out as +5.24 mm/s.", "At Au2 the isomer shift comes out as +5.51 mm/s.", "By Löwdin's projections in the DFT code, Au1's d orbitals hold 9.45 electrons, and dxy + dx²−y² − (dxz + dyz)/2 − dz² is 0.00, with z along the axis of Vzz; Au2's d orbitals hold 9.43 electrons, and dxy + dx²−y² − (dxz + dyz)/2 − dz² is +0.02, with z along the axis of Vzz. These counts move charge from anions to cations, so they compare only between sites with like neighbours, and to about 0.03 electron. A positive imbalance makes Vzz more positive, but uneven p orbitals, which aren't counted, often outweigh it.", "The isomer shift is against a source in Pt, from the density at the nucleus by a straight line that is fitted to the measured shifts of 12 sites. It misses those by nearly a fifth of their range, so the shift isn't given as a value."]}, "run_times": {"this_property": ["r²SCAN single point with electric field gradients (9 atoms, 2,880 k-points): 2.9 min on 4 vCPUs (Intel Xeon).", "r²SCAN single point with electric field gradients on a coarser k-mesh as a check (9 atoms, 1,600 k-points): 66 s on 4 vCPUs (Intel Xeon).", "r²SCAN single point (9 atoms, 768 k-points): 36 s on 4 vCPUs (AMD EPYC).", "Together these used 18 vCPU-minutes."]}}